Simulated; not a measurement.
{"material": "amorphous Si₇₇Sr₂₃ oxide", "nominal_atomic_percent": {"O": 63.9, "Si": 27.8, "Sr": 8.3}, "how_its_cells_were_made": "The learned potential PET-MAD-S 1.6 cooled 6 melts of about 101 atoms (starting temperature 4100 to 4500 K) at 90 to 98 K/ps, with its pressure corrected to DFT's, to 45% of their starting temperature, and then to 300 K in a few ps. VASP, in r²SCAN+rVV10 without spin, then relaxed each glass's atoms and volume at 0 K. Springs kept the hot anions from pairing. So fast a quench leaves more disorder than a real glass has, and the composition may really crystallise or unmix.", "cell": "Number 2 of 6. One cell's values scatter about the glass's.", "atoms_in_the_cell": {"O": 65, "Si": 28, "Sr": 9}, "structure": {"method": "A learned potential's quench, last relaxed in r²SCAN+rVV10 by our DFT code.", "cubic_cell_side_angstrom": 11.245, "positions_angstrom": {"O": [[9.85, 3.09, 2.66], [2.76, 0.41, 9.96], [9.13, 7.85, 5.78], [5.56, 10.73, 5.43], [3.78, 0.26, 7.33], [8.46, 3.11, 7.97], [7.41, 2.41, 1.72], [4.03, 5.08, 8.95], [7.71, 3.06, 4.25], [2.75, 2.71, 3.47], [7.73, 7.02, 3.75], [3.23, 9.42, 5.71], [2.19, 2.99, 6.17], [6.73, 9.94, 8.15], [6.62, 5.7, 8.68], [3.72, 6.34, 6.71], [5.26, 0.42, 9.52], [4.64, 0.99, 2.38], [11.16, 5.1, 11.11], [10.95, 6.03, 3.02], [7.82, 0.62, 9.75], [8.8, 5.46, 10.17], [5.9, 8.02, 5.74], [9.53, 0.76, 0.37], [11.17, 7.78, 7.28], [2.26, 8.72, 11.0], [1.42, 7.37, 4.49], [7.68, 9.58, 4.45], [6.32, 3.7, 6.45], [2.26, 2.63, 8.85], [5.54, 4.86, 11.08], [2.5, 7.16, 8.91], [5.99, 3.25, 9.06], [2.38, 9.79, 2.14], [10.79, 5.75, 5.63], [3.77, 9.48, 9.05], [0.33, 2.28, 4.49], [1.63, 4.93, 7.83], [6.94, 11.05, 0.88], [0.37, 10.38, 0.41], [5.98, 5.04, 4.11], [11.22, 10.42, 6.44], [0.6, 1.67, 10.79], [11.21, 2.8, 7.69], [5.17, 2.48, 4.44], [3.3, 0.61, 4.75], [1.5, 4.7, 4.21], [9.14, 5.97, 7.61], [5.03, 7.5, 10.9], [9.83, 8.47, 3.29], [2.99, 2.68, 0.16], [9.51, 0.79, 4.01], [9.45, 6.86, 1.11], [7.99, 4.9, 2.37], [0.23, 1.12, 2.13], [5.32, 9.11, 3.37], [1.24, 9.51, 8.65], [3.54, 5.91, 1.37], [0.49, 8.04, 1.56], [8.02, 7.78, 9.12], [9.87, 9.69, 8.56], [10.37, 7.58, 10.1], [5.97, 6.52, 1.9], [8.74, 9.6, 10.91], [6.74, 1.28, 7.46]], "Si": [[1.46, 3.33, 7.62], [8.2, 11.11, 11.16], [3.97, 10.81, 5.84], [2.19, 1.9, 10.28], [6.67, 0.15, 8.65], [3.85, 11.11, 8.89], [11.21, 9.38, 7.64], [10.46, 7.37, 2.25], [6.9, 5.89, 3.01], [8.16, 6.18, 8.87], [10.06, 6.22, 10.98], [9.25, 8.71, 9.68], [6.04, 9.27, 4.79], [2.38, 8.66, 9.4], [5.5, 4.76, 9.46], [1.71, 3.15, 4.65], [10.07, 6.82, 6.59], [2.95, 5.88, 8.0], [3.99, 1.63, 3.67], [6.93, 2.88, 7.73], [10.54, 1.76, 3.32], [4.91, 6.25, 0.64], [8.58, 8.24, 4.33], [6.27, 3.6, 4.84], [1.41, 9.26, 1.01], [11.13, 0.63, 0.62], [0.58, 6.04, 4.41], [8.24, 3.35, 2.68]], "Sr": [[7.06, 0.47, 3.24], [9.8, 1.25, 6.48], [3.89, 7.16, 4.53], [4.73, 9.55, 1.14], [1.77, 4.47, 1.38], [5.45, 2.12, 0.33], [5.49, 7.94, 8.07], [9.98, 3.2, 9.76], [1.26, 9.8, 4.38]]}}, "density": {"method": "The volume that VASP's r²SCAN+rVV10 gave after the learned potential's quench.", "known_error": "It was 4% from the measured density (root mean square) in 45 oxide glasses and dense films.", "g_per_cm3": 3.05}, "thermal_conductivity": {"method": "Calculated by the harmonic theory of Allen and Feldman, in r²SCAN+rVV10 without spin, by our plane-wave PAW DFT code. That relaxed the cell's atoms again at its volume, to 0.003 eV/Å, and found its force constants by perturbation theory, at 500 eV and Γ. They were interpolated to 4×4×4 wavevectors, with the long-ranged forces of the Born charges. A mode's diffusivity sums its couplings to the others by the heat flux, and we gave that sum's delta function a Gaussian's standard deviation of 1.3 meV, which is four spacings of the lower half of the modes. The modes have Bose–Einstein statistics, and the structure is frozen at every temperature. Anharmonicity, the long free paths of sound waves, any electrons' heat and a film's interfaces are left out.", "known_error": "It usually reads low, and it failed its check on films. For about 55 bulk oxide glasses at room temperature, it gave a median 0.8 of the measured value, and 0.65 to 1.1 for eight in ten. About a quarter of those were measured as diffusivities, which we multiplied by our own heat capacities. For 19 oxide and nitride films the median was 0.8 too, but that range was 0.5 to 1.6, and it predicted the changes between one laboratory's films no better than assuming none. In–Zn and In–Ga–Zn oxides read 0.45 to 0.75, and no oxide of Hf or Zr could be checked. Other temperatures are nearly unchecked, and the cold values can be much lower still, as Si₃N₄'s was at 100 K.", "at_300_k_w_per_m_k": 0.78, "along_x_y_and_z_at_300_k_w_per_m_k": [0.792, 0.707, 0.843], "by_temperature_w_per_m_k": {"100 K": 0.41, "150 K": 0.55, "200 K": 0.649, "250 K": 0.724, "300 K": 0.78, "400 K": 0.861, "500 K": 0.912, "600 K": 0.946}}, "dielectric_response": {"method": "Perturbation theory in r²SCAN+rVV10 by our DFT code, on a shifted 2×2×2 mesh, with the ions' part from the harmonic modes at Γ. One soft mode can dominate that part in a cell.", "known_error": "These weren't themselves checked against measurements. In 356 oxide cells both constants were a median 2% above those of a method in VASP, whose static constant erred by about 25% against measured oxides. That one was 1.6 to 1.8 times too high for five of nine films with much La or Zr, and only 0.4 to 0.6 of the four highest measured constants, those of Nb₂O₅, SrTa₂O₆, LaLuO₃ and a bismuth borate.", "electronic_dielectric_constant": 2.5, "static_dielectric_constant": 6.5, "mean_born_charges_e": {"O": -1.71, "Si": 3.18, "Sr": 2.43}}, "run_times": ["r²SCAN+rVV10 relaxation, perturbation theory with a field and Allen–Feldman sums in our DFT code (102 atoms): 454 s on 16 vCPUs (AMD EPYC)."]}